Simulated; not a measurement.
{"material": "amorphous SiO₂/largely crystalline HfO₂ with an oxide layer of 75% V and 25% Sr", "family": "dipole layers between amorphous silica and largely crystalline hafnia", "design": {"dopant": "V", "codopant": "Sr", "share": 25}, "added_cations_1e14_per_cm2": {"Sr": 1.81, "V": 5.44}, "method": "Learned potentials made this structure. NEP89 quenched the two films, and PET-MAD relaxed them, and then, with every mass set to 25 u, melted the middle of the stack at 5000 K, held it at 3200 K for 4.5 ps, cooled it to 1400 K in 9 ps and then to 100 K, and relaxed it. r²SCAN at 500 eV (PAW, Γ point, dipole correction) then relaxed it for up to 12 steps, towards 0.12 eV/Å. Atoms tagged 0 stayed where the potentials put them, and those tagged 2 moved as one body. The undoped stacks' and crystalline oxides' values were calculated beforehand in the DFT code, with the same PAW files. A threshold shift is the vacuum step of a blank, which is the same stack with a layer of HfO₂, less this stack's.", "check_against_measurements": "This method missed its check: for six elements, differences between mean shifts were 0.32 V off, where 0.25 was allowed and predicting no change gives 0.44. That supports a large change's direction, and not its size. The other quantities are unchecked. Measured with Sr alone, in other stacks: the most negative of five caps of unknown dose (Kirsch et al., Applied Physics Letters, 2008), whose shifts were 0.25 to 0.6 V in size (Sivasubramani et al., VLSI Symposium 2007). No measured shift was compared for V.", "limits": "There is no silicon channel, gate metal or fixed charge, and the layer was put at the interface by hand. The potentials have no explicit long-range electrostatics. PET-MAD's energies favour large dipoles more than r²SCAN's do, so it probably exaggerates differences between layers. The slab's free faces can set its gap. The melt's height is fixed by an assumed volume for each oxide, which the added thickness mostly repeats.", "note": "This is one small glass. Its step scatters from glass to glass by 0.6 to 1.2 V, depending on the layer, so only the mean of many is a prediction. A state's shares are as the DFT code divides it among the atoms, and another division would give other shares.", "zero_of_the_shifts": "The blank only adds HfO₂ to HfO₂, which should shift nothing, yet its vacuum step lies 0.26 ± 0.05 V from that of the stack with no layer, for an unknown cause. So the zero of these shifts is unsure by about that much, and those from the blank were mostly more negative than the measured ones.", "threshold_shift_of_all_cells_V": {"mean": -0.378, "standard_error": 0.071, "cells": 126, "mean_from_the_stack_with_no_layer": -0.111}, "r2SCAN": {"vacuum_step_hafnia_less_silica_eV": -0.643, "slab_gap_eV": 1.377, "highest_filled_state_shares": {"O": 0.96, "Si": 0.0, "Hf": 0.02, "V": 0.01, "Sr": 0.0}, "lowest_empty_state_shares": {"O": 0.25, "Si": 0.02, "Hf": 0.0, "V": 0.73, "Sr": 0.0}, "threshold_shift_V": -0.373, "largest_force_left_eV_per_angstrom": 0.101, "dopants": {"Sr": {"effective_coordination_number": 5.67, "oxygen_bond_angstrom": 2.533, "share_of_its_oxygens_on_Si": 0.4, "share_of_its_oxygens_on_Hf": 0.3}, "V": {"effective_coordination_number": 3.97, "oxygen_bond_angstrom": 1.731, "share_of_its_oxygens_on_Si": 0.38, "share_of_its_oxygens_on_Hf": 0.38}}, "Si_O_Si_bridges": 43, "oxygens_on_one_Si": 10, "O_O_bonds": 0}, "structure_from_the_learned_potentials": {"cell_angstrom": [10.5, 10.5, 30.0], "elements": "O Si O O O Si Si Si Si O O Si O O O O Si O O O O O O Si O Si O O O O O Si O O O O Si O O Si O O Si O Si Si O O O Si Si Si Si O Si Si O Si O O O Si Si O O O O O O O O O O Hf O O O Hf Hf Hf O O O Hf O O O O Hf Hf Hf Hf O Hf Hf O O O O O Hf Hf O O O Hf Hf Hf O O O O O O O Hf O O O O O O O Hf O O Hf Hf Hf O O Hf O O O O Hf O O O O O O Hf O V O Sr V O O O O O V O V O V O O O O O O O Sr V O", "tags": "1001110111111100000110001101011101111010101110000101000111010000011100012222111221212111111121221122212122212222111211122112121221112211221122121111111111111111111111111", "positions_angstrom": [[4.701, 9.75, 12.538], [4.524, 10.298, 5.914], [1.972, 4.996, 6.46], [3.195, 0.213, 9.622], [2.278, 4.856, 11.629], [3.198, 3.471, 11.684], [3.104, 3.962, 7.03], [1.044, 8.768, 11.973], [5.784, 9.195, 11.47], [0.606, 8.349, 10.488], [1.396, 8.144, 17.262], [9.982, 10.07, 14.236], [6.061, 1.138, 14.018], [10.077, 3.164, 10.219], [4.598, 0.019, 7.552], [3.506, 0.895, 5.251], [0.924, 6.164, 6.925], [7.426, 4.479, 6.307], [9.435, 8.549, 8.624], [1.499, 7.372, 12.658], [7.062, 10.208, 11.762], [1.912, 10.171, 6.856], [0.801, 6.593, 8.494], [9.848, 1.529, 6.258], [10.377, 9.563, 12.736], [7.189, 3.888, 12.4], [3.828, 8.836, 5.69], [7.799, 3.542, 13.828], [4.62, 3.964, 6.363], [2.332, 5.489, 14.188], [5.06, 5.964, 10.162], [10.316, 7.413, 9.465], [3.237, 8.404, 8.209], [3.673, 3.465, 13.249], [6.026, 5.051, 12.54], [3.994, 6.662, 12.481], [2.182, 0.615, 10.794], [7.57, 10.186, 7.507], [3.355, 3.418, 15.796], [2.565, 8.672, 6.734], [2.488, 2.048, 11.478], [9.697, 3.078, 6.665], [2.649, 3.934, 14.486], [6.256, 7.67, 11.765], [5.377, 6.306, 11.728], [2.15, 1.126, 6.134], [9.974, 0.565, 7.572], [9.91, 5.659, 6.541], [6.497, 2.114, 6.894], [4.721, 4.575, 9.39], [7.138, 0.727, 6.324], [9.771, 1.565, 10.493], [8.919, 4.444, 7.013], [8.658, 4.427, 8.632], [4.135, 9.626, 8.837], [9.218, 4.573, 10.113], [5.282, 9.218, 9.914], [2.495, 6.115, 12.699], [6.092, 4.233, 8.509], [0.668, 0.793, 10.275], [2.488, 2.455, 7.03], [8.942, 10.105, 8.39], [6.124, 3.7, 6.966], [1.508, 7.546, 6.251], [8.492, 1.073, 5.479], [8.131, 4.508, 11.273], [8.73, 0.578, 9.691], [9.669, 6.149, 10.278], [3.309, 4.565, 8.496], [6.03, 0.002, 5.378], [0.724, 1.404, 5.401], [4.398, 3.532, 10.601], [3.581, 2.686, 22.931], [5.331, 3.802, 23.212], [0.084, 5.212, 22.73], [5.325, 5.173, 24.681], [0.102, 6.751, 19.119], [7.113, 10.481, 20.605], [7.112, 5.317, 20.618], [7.084, 1.219, 24.322], [7.082, 10.463, 22.74], [1.811, 1.839, 17.178], [1.83, 10.423, 24.694], [5.304, 3.0, 18.977], [7.079, 7.936, 22.923], [5.304, 9.349, 21.106], [3.544, 9.346, 19.075], [5.776, 2.024, 17.191], [1.759, 7.983, 19.321], [3.612, 0.071, 20.655], [0.082, 5.438, 20.627], [1.623, 2.82, 19.207], [3.57, 5.213, 22.731], [8.917, 2.692, 19.46], [8.835, 3.801, 23.215], [8.828, 5.176, 24.682], [0.03, 9.262, 19.27], [5.186, 1.277, 20.09], [8.837, 10.424, 24.692], [5.332, 10.424, 24.695], [5.329, 9.054, 23.222], [3.537, 5.376, 20.543], [3.578, 10.462, 22.738], [5.434, 6.55, 20.557], [0.084, 2.686, 22.933], [3.575, 6.464, 24.316], [1.832, 3.804, 23.219], [0.083, 0.174, 20.621], [0.083, 10.464, 22.734], [0.078, 7.938, 22.926], [5.335, 2.366, 24.742], [1.824, 7.617, 24.746], [8.776, 6.558, 20.908], [0.534, 0.611, 14.994], [7.016, 8.927, 19.282], [3.583, 1.217, 24.322], [7.132, 3.687, 19.341], [5.256, 4.064, 21.007], [1.249, 3.059, 14.542], [1.834, 2.366, 24.749], [5.329, 7.614, 24.744], [2.215, 9.879, 11.849], [0.02, 4.043, 19.053], [7.076, 6.467, 24.311], [8.905, 4.035, 21.088], [7.074, 5.212, 22.726], [5.116, 8.034, 19.204], [8.83, 9.054, 23.218], [0.084, 1.215, 24.322], [0.029, 1.507, 19.09], [1.85, 9.319, 21.078], [8.89, 7.952, 19.377], [7.086, 2.687, 22.928], [8.825, 7.616, 24.743], [6.675, 2.409, 11.888], [1.771, 4.016, 21.0], [1.827, 9.054, 23.219], [3.577, 7.937, 22.932], [5.638, 7.443, 17.333], [7.692, 0.02, 16.364], [1.828, 5.174, 24.693], [8.833, 2.367, 24.749], [7.612, 1.028, 18.913], [0.078, 6.468, 24.316], [2.055, 1.34, 20.496], [7.563, 1.06, 12.72], [8.552, 0.33, 14.024], [9.468, 4.139, 15.449], [4.763, 10.498, 14.176], [10.056, 8.709, 15.046], [1.838, 6.55, 20.904], [0.03, 6.139, 15.991], [3.449, 6.76, 19.032], [5.496, 4.731, 17.616], [6.571, 6.01, 17.31], [8.625, 2.6, 17.138], [7.427, 1.332, 17.207], [7.315, 5.554, 15.885], [10.439, 7.711, 16.469], [9.013, 7.983, 17.35], [3.441, 3.784, 19.067], [8.813, 1.32, 20.976], [3.242, 0.773, 14.878], [8.804, 9.313, 21.085], [7.582, 6.219, 18.75], [9.116, 1.557, 11.98], [5.706, 3.619, 15.275], [1.877, 1.621, 15.541], [5.208, 9.38, 15.174]]}, "structure_after_r2SCAN": {"cell_angstrom": [10.5, 10.5, 30.0], "elements": "O Si O O O Si Si Si Si O O Si O O O O Si O O O O O O Si O Si O O O O O Si O O O O Si O O Si O O Si O Si Si O O O Si Si Si Si O Si Si O Si O O O Si Si O O O O O O O O O O Hf O O O Hf Hf Hf O O O Hf O O O O Hf Hf Hf Hf O Hf Hf O O O O O Hf Hf O O O Hf Hf Hf O O O O O O O Hf O O O O O O O Hf O O Hf Hf Hf O O Hf O O O O Hf O O O O O O Hf O V O Sr V O O O O O V O V O V O O O O O O O Sr V O", "tags": "1001110111111100000110001101011101111010101110000101000111010000011100012222111221212111111121221122212122212222111211122112121221112211221122121111111111111111111111111", "positions_angstrom": [[4.63, 9.638, 12.331], [4.524, 10.298, 5.914], [1.972, 4.996, 6.46], [3.175, 0.105, 9.704], [2.301, 4.742, 11.699], [3.206, 3.353, 11.71], [3.104, 3.962, 7.03], [0.979, 8.62, 12.075], [5.835, 9.115, 11.387], [0.533, 8.269, 10.571], [1.074, 7.181, 17.287], [9.912, 9.892, 14.382], [5.989, 0.769, 13.967], [10.08, 3.1, 10.191], [4.598, 0.019, 7.552], [3.506, 0.895, 5.251], [0.924, 6.164, 6.925], [7.426, 4.479, 6.307], [9.435, 8.549, 8.624], [1.559, 7.242, 12.695], [7.099, 10.103, 11.8], [1.912, 10.171, 6.856], [0.801, 6.593, 8.494], [9.848, 1.529, 6.258], [10.27, 9.213, 12.943], [7.132, 3.678, 12.356], [3.828, 8.836, 5.69], [7.679, 3.055, 13.75], [4.62, 3.964, 6.363], [2.366, 5.309, 14.264], [5.029, 5.895, 10.203], [10.284, 7.378, 9.478], [3.237, 8.404, 8.209], [3.654, 3.287, 13.291], [6.061, 4.913, 12.509], [4.041, 6.525, 12.575], [2.128, 0.511, 10.849], [7.57, 10.186, 7.507], [3.159, 3.038, 15.79], [2.565, 8.672, 6.734], [2.473, 1.95, 11.488], [9.697, 3.078, 6.665], [2.546, 3.722, 14.482], [6.267, 7.582, 11.73], [5.399, 6.209, 11.765], [2.15, 1.126, 6.134], [9.974, 0.565, 7.572], [9.91, 5.659, 6.541], [6.497, 2.114, 6.894], [4.709, 4.526, 9.404], [7.138, 0.727, 6.324], [9.766, 1.511, 10.49], [8.919, 4.444, 7.013], [8.658, 4.427, 8.632], [4.135, 9.626, 8.837], [9.207, 4.508, 10.126], [5.362, 9.187, 9.819], [2.54, 5.979, 12.789], [6.092, 4.233, 8.509], [0.645, 0.714, 10.259], [2.488, 2.455, 7.03], [8.942, 10.105, 8.39], [6.124, 3.7, 6.966], [1.508, 7.546, 6.251], [8.492, 1.073, 5.479], [8.181, 4.343, 11.337], [8.699, 0.568, 9.681], [9.634, 6.094, 10.27], [3.309, 4.565, 8.496], [6.03, 0.002, 5.378], [0.724, 1.404, 5.401], [4.374, 3.45, 10.588], [3.303, 1.692, 22.987], [5.053, 2.808, 23.269], [-0.194, 4.218, 22.787], [5.046, 4.179, 24.738], [-0.183, 5.788, 19.182], [6.851, 9.516, 20.642], [6.852, 4.346, 20.691], [6.806, 0.225, 24.378], [6.804, 9.469, 22.796], [1.711, 1.364, 17.185], [1.552, 9.429, 24.75], [5.027, 2.045, 19.089], [6.8, 6.942, 22.979], [5.024, 8.364, 21.15], [3.264, 8.386, 19.127], [5.477, 1.154, 17.258], [1.48, 7.007, 19.364], [3.334, -0.905, 20.718], [-0.208, 4.472, 20.693], [1.357, 1.895, 19.294], [3.291, 4.219, 22.787], [8.65, 1.725, 19.48], [8.557, 2.807, 23.271], [8.55, 4.182, 24.738], [-0.242, 8.316, 19.302], [4.927, 0.296, 20.142], [8.558, 9.43, 24.748], [5.054, 9.43, 24.751], [5.051, 8.06, 23.278], [3.269, 4.424, 20.613], [3.3, 9.468, 22.794], [5.166, 5.567, 20.619], [-0.194, 1.692, 22.989], [3.297, 5.47, 24.372], [1.554, 2.81, 23.275], [-0.18, -0.794, 20.668], [-0.195, 9.47, 22.79], [-0.201, 6.944, 22.982], [5.057, 1.372, 24.798], [1.546, 6.622, 24.802], [8.495, 5.599, 20.972], [0.584, 0.426, 14.919], [6.752, 7.961, 19.339], [3.305, 0.223, 24.378], [6.859, 2.721, 19.413], [4.986, 3.083, 21.069], [1.152, 2.856, 14.499], [1.556, 1.372, 24.805], [5.051, 6.62, 24.8], [2.058, 9.828, 11.961], [-0.26, 3.101, 19.091], [6.798, 5.473, 24.367], [8.636, 3.054, 21.135], [6.796, 4.218, 22.783], [4.834, 7.085, 19.296], [8.551, 8.06, 23.274], [-0.195, 0.221, 24.378], [-0.212, 0.561, 19.129], [1.573, 8.338, 21.124], [8.63, 6.994, 19.422], [6.807, 1.693, 22.984], [8.547, 6.622, 24.799], [6.622, 2.231, 11.768], [1.481, 3.043, 21.065], [1.549, 8.06, 23.275], [3.299, 6.943, 22.988], [5.364, 6.566, 17.403], [7.301, -0.747, 16.216], [1.55, 4.18, 24.749], [8.555, 1.373, 24.805], [7.362, 0.03, 18.899], [-0.201, 5.474, 24.372], [1.802, 0.366, 20.528], [7.589, 0.996, 12.77], [8.569, 0.301, 14.124], [9.278, 3.576, 15.581], [4.653, 10.163, 14.041], [9.879, 8.704, 15.435], [1.557, 5.577, 20.951], [-0.361, 5.809, 15.413], [3.18, 5.807, 19.097], [5.266, 3.846, 17.714], [6.304, 5.139, 17.388], [8.298, 1.761, 17.147], [7.125, 0.461, 17.221], [7.06, 4.713, 15.953], [10.14, 7.166, 16.361], [8.771, 7.06, 17.356], [3.183, 2.861, 19.151], [8.532, 0.346, 20.993], [3.261, 0.527, 14.863], [8.543, 8.338, 21.127], [7.332, 5.268, 18.81], [9.141, 1.429, 11.988], [5.545, 2.818, 15.356], [1.91, 1.409, 15.536], [5.038, 8.901, 14.883]]}, "run_times": ["melt and quench of 2 cells with the learned potential PET-MAD, 64 runs (169 atoms): 2,301 to 7,429 s each on 4 vCPUs (AMD EPYC, Intel Xeon).", "r²SCAN relaxation, 128 runs (169 atoms): 111 to 795 s each on 16 vCPUs (AMD EPYC, Intel Xeon).", "HSE06 single point, 4 runs (169 atoms): 723 to 1,147 s each on 16 vCPUs (AMD EPYC, Intel Xeon)."]}